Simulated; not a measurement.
{"material": "amorphous In₇₅Hf₂₀Ga₅ oxide", "nominal_atomic_percent": {"Ga": 1.92, "Hf": 7.69, "In": 28.85, "O": 61.54}, "how_its_cells_were_made": "The learned potential PET-MAD-S 1.6 cooled 6 melts of about 104 atoms (starting temperature 3100 to 3600 K) at 68 to 240 K/ps, with its pressure corrected to DFT's, to 45% of their starting temperature, and then to 300 K in a few ps. VASP, in r²SCAN+rVV10 without spin, then relaxed each glass's atoms and volume at 0 K. Springs kept the hot anions from pairing. So fast a quench leaves more disorder than a real glass has, and the composition may really crystallise or unmix.", "cell": "Number 3 of 6. One cell's values scatter about the glass's.", "atoms_in_the_cell": {"Ga": 2, "Hf": 8, "In": 30, "O": 64}, "structure": {"method": "A learned potential's quench, last relaxed in r²SCAN+rVV10 by our DFT code.", "cubic_cell_side_angstrom": 11.037, "positions_angstrom": {"Ga": [[9.46, 7.15, 8.98], [6.77, 9.47, 9.52]], "Hf": [[4.68, 1.9, 5.14], [5.41, 4.83, 2.7], [3.83, 10.03, 10.95], [3.37, 4.12, 0.21], [4.8, 6.94, 5.29], [2.27, 4.93, 4.94], [2.35, 2.45, 2.93], [9.99, 4.71, 6.6]], "In": [[10.84, 1.52, 7.88], [0.87, 8.86, 9.66], [8.78, 8.29, 0.94], [2.38, 7.18, 1.49], [8.03, 3.56, 8.96], [5.52, 6.59, 10.43], [0.41, 10.48, 1.94], [9.66, 9.04, 6.63], [1.23, 8.09, 4.57], [7.8, 3.6, 4.53], [2.59, 10.37, 7.06], [7.9, 1.09, 6.96], [8.4, 7.39, 4.15], [7.92, 0.05, 3.31], [4.91, 1.06, 8.7], [7.01, 6.88, 7.38], [5.93, 9.77, 6.06], [5.78, 8.13, 2.34], [10.69, 5.26, 3.04], [9.59, 10.89, 10.21], [5.09, 4.4, 8.05], [9.26, 2.41, 1.59], [1.99, 6.59, 7.67], [3.34, 10.15, 3.5], [8.25, 5.29, 0.92], [6.28, 2.24, 0.3], [0.09, 4.9, 10.34], [1.5, 1.44, 10.57], [10.72, 1.19, 4.72], [2.46, 2.92, 7.82]], "O": [[4.42, 6.51, 1.54], [7.61, 7.91, 9.05], [2.54, 8.39, 10.8], [9.13, 6.6, 7.22], [2.24, 11.0, 0.79], [5.25, 0.52, 10.75], [9.95, 8.98, 8.68], [10.24, 4.28, 1.24], [3.77, 3.75, 2.24], [4.53, 2.54, 7.14], [0.67, 5.53, 6.19], [7.96, 3.22, 6.67], [9.14, 2.21, 3.72], [1.18, 0.89, 3.33], [10.29, 8.04, 4.98], [5.83, 5.5, 6.36], [8.13, 3.35, 11.03], [7.71, 8.56, 5.86], [10.6, 9.24, 0.4], [7.47, 1.28, 1.73], [5.48, 4.21, 0.6], [0.48, 0.03, 9.32], [4.03, 5.46, 4.14], [1.83, 5.45, 0.42], [2.01, 9.91, 5.12], [1.88, 2.83, 0.99], [9.46, 6.49, 10.69], [4.88, 8.81, 4.33], [2.78, 7.0, 5.67], [3.35, 10.76, 9.0], [4.45, 9.58, 1.79], [0.47, 6.65, 9.12], [10.65, 2.82, 6.2], [7.91, 9.96, 10.88], [0.99, 3.78, 3.73], [3.94, 1.09, 3.44], [8.93, 1.43, 8.81], [5.25, 8.68, 10.19], [9.92, 10.62, 3.44], [9.19, 5.22, 4.73], [2.98, 4.79, 7.1], [6.6, 10.7, 8.04], [9.75, 0.13, 6.4], [5.2, 8.03, 7.01], [4.38, 0.11, 6.21], [1.75, 8.88, 2.63], [6.98, 7.02, 0.85], [6.75, 5.38, 9.0], [7.66, 9.02, 2.76], [7.41, 4.33, 2.55], [0.79, 3.0, 9.22], [9.81, 4.49, 8.62], [1.67, 1.22, 6.96], [3.02, 3.01, 4.93], [1.44, 6.31, 3.39], [3.39, 2.65, 9.78], [3.98, 5.43, 9.61], [1.63, 8.64, 7.71], [5.78, 3.3, 4.24], [6.2, 2.64, 9.15], [6.35, 6.59, 3.8], [6.83, 0.57, 5.14], [10.52, 1.05, 0.67], [9.36, 6.77, 2.38]]}}, "density": {"method": "The volume that VASP's r²SCAN+rVV10 gave after the learned potential's quench.", "known_error": "It was 4% from the measured density (root mean square) in 45 oxide glasses and dense films.", "g_per_cm3": 7.45}, "thermal_conductivity": {"method": "Calculated by the harmonic theory of Allen and Feldman, in r²SCAN+rVV10 without spin, by our plane-wave PAW DFT code. That relaxed the cell's atoms again at its volume, to 0.003 eV/Å, and found its force constants by perturbation theory, at 500 eV and Γ. They were interpolated to 4×4×4 wavevectors, with the long-ranged forces of the Born charges. A mode's diffusivity sums its couplings to the others by the heat flux, and we gave that sum's delta function a Gaussian's standard deviation of 1 meV, which is four spacings of the lower half of the modes. The modes have Bose–Einstein statistics, and the structure is frozen at every temperature. Anharmonicity, the long free paths of sound waves, any electrons' heat and a film's interfaces are left out.", "known_error": "It usually reads low, and it failed its check on films. For about 55 bulk oxide glasses at room temperature, it gave a median 0.8 of the measured value, and 0.65 to 1.1 for eight in ten. About a quarter of those were measured as diffusivities, which we multiplied by our own heat capacities. For 19 oxide and nitride films the median was 0.8 too, but that range was 0.5 to 1.6, and it predicted the changes between one laboratory's films no better than assuming none. In–Zn and In–Ga–Zn oxides read 0.45 to 0.75, and no oxide of Hf or Zr could be checked. Other temperatures are nearly unchecked, and the cold values can be much lower still, as Si₃N₄'s was at 100 K.", "at_300_k_w_per_m_k": 0.818, "along_x_y_and_z_at_300_k_w_per_m_k": [0.796, 0.8, 0.858], "by_temperature_w_per_m_k": {"100 K": 0.452, "150 K": 0.597, "200 K": 0.699, "250 K": 0.77, "300 K": 0.818, "400 K": 0.876, "500 K": 0.907, "600 K": 0.925}}, "dielectric_response": {"method": "Perturbation theory in r²SCAN+rVV10 by our DFT code, on a shifted 2×2×2 mesh, with the ions' part from the harmonic modes at Γ. One soft mode can dominate that part in a cell.", "known_error": "These weren't themselves checked against measurements. In 356 oxide cells both constants were a median 2% above those of a method in VASP, whose static constant erred by about 25% against measured oxides. That one was 1.6 to 1.8 times too high for five of nine films with much La or Zr, and only 0.4 to 0.6 of the four highest measured constants, those of Nb₂O₅, SrTa₂O₆, LaLuO₃ and a bismuth borate.", "electronic_dielectric_constant": 4.43, "static_dielectric_constant": 17.7, "mean_born_charges_e": {"Ga": 3.03, "Hf": 4.92, "In": 3.3, "O": -2.26}}, "notes_on_the_results": {"remarks": ["1 of the 6 melts showed Bragg peaks at first, and ended amorphous only when cooled again, faster."]}, "run_times": ["r²SCAN+rVV10 relaxation, perturbation theory with a field and Allen–Feldman sums in our DFT code (104 atoms): 761 s on 16 vCPUs (AMD EPYC)."]}